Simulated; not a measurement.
{"formula": "C5H5NICl", "space_group": "P-1", "property": "effective masses", "method": {"name": "r²SCAN+rVV10 without spin–orbit coupling or phonons, as the bare bands' conductivity masses, averaged over each edge's carriers at 300 K", "program": "The DFT code and BoltzTraP2 26.3.1"}, "notes": ["A carrier's mass is the harmonic mean over directions.", "The distance to the next band is the least at one k-point, among the states within 0.1 eV of the edge.", "Spin–orbit coupling on its heavy atoms can change the masses markedly.", "Values are capped at 50 mₑ. A heavier mass is only rough, and the interpolation's noise can make it far too light.", "Coordinates of k are in the reciprocal axes of the conventional cell.", "The remaining notes are on the crystal's structure and ground state.", "In a crystal of molecules, the gap in r²SCAN+rVV10 was typically 35 to 45% narrower than by G₀W₀ in our tests.", "With spin–orbit coupling a gap in r²SCAN+rVV10 is usually too narrow, so it needn't be nearer the real one than the gap without."], "structure": {"cell": {"a": 5.036, "b": 8.368, "c": 8.947, "alpha": 78.2, "beta": 75.96, "gamma": 89.8}, "sites": [["C", "2i", 0.0272, 0.1249, 0.226], ["C", "2i", 0.032, 0.4331, 0.2919], ["C", "2i", 0.1143, 0.596, 0.8121], ["C", "2i", 0.1115, 0.7506, 0.8474], ["C", "2i", 0.1673, 0.1613, 0.33], ["H", "2i", -0.0275, 0.9971, 0.7971], ["H", "2i", 0.0456, 0.551, 0.3225], ["H", "2i", 0.2287, 0.4989, 0.8628], ["H", "2i", 0.2831, 0.0725, 0.3911], ["H", "2i", 0.2774, 0.3319, 0.4386], ["N", "2i", 0.1712, 0.313, 0.3571], ["I", "2i", 0.4918, 0.2415, 0.6597], ["Cl", "2i", 0.2776, 0.7852, 0.9848]], "relaxed_in": "r²SCAN+rVV10", "starting_structure": "a measured one from the Crystallography Open Database"}, "values": {"electron_mass_mₑ": 4.1, "electron_masses_by_direction_mₑ": {"at 9° from [01−1]": 1.9, "at 7° from a": 6.2, "at 3° from [011]": 28}, "electron_density_of_states_mass_mₑ": 5.6, "effective_density_of_conduction_states_at_300_K_per_cm3": 3.4e+20, "conduction_bottom_at": "zone-boundary point k = (0, 0.5, 0.5)", "distance_to_the_next_conduction_band_eV": 0.11, "hole_mass_mₑ": 12, "hole_masses_by_direction_mₑ": {"at 4° from [110]": 5.9, "at 10° from [1−11]": 13, "at 29° from [10−1]": "over 50"}, "hole_density_of_states_mass_mₑ": 13, "effective_density_of_valence_states_at_300_K_per_cm3": 1.1e+21, "valence_top_at": "near k = (0.19, 0.32, −0.22)", "distance_to_the_next_valence_band_eV": 0.0}, "ground_state": {"method": "r²SCAN+rVV10", "program": "dft", "energy_above_hull_meV_per_atom": 245, "magnetic_order": "none"}, "notes_on_the_results": {"notes": ["Holes, whose edge lies at a point near k = (0.19, 0.32, −0.22): 5.93 mₑ at 4° from [110], 13.3 at 10° from [1−11] and 71 at 29° from [10−1], with a harmonic mean of 11.6. Their density-of-states mass, with all bands and valleys, is 12.8 mₑ. At the edge's own wavevector, the next band lies 0.16 eV lower. Among the states within 0.1 eV of the edge, that vertical distance falls to zero.", "The remaining notes are on the crystal's structure and ground state.", "Its volume ends 7% smaller than in the measured structure from which it began. The calculation leaves out thermal and zero-point expansion."], "on_the_method": {"known_error": "We have no test on crystals of molecules or on bands as narrow as its electrons' and holes', whose masses depend strongly on the functional, and whose real carriers often hop as small polarons."}}, "run_times": {"this_property": ["r²SCAN+rVV10 single point with band energies, 6 runs (26 atoms, 36 k-points): from 9 s (bands at 20 k-points) to 29 s (bands at 320 k-points) on 16 vCPUs, summing to 91 s.", "BoltzTraP2, band interpolation and Boltzmann transport (26 atoms, 7 bands, 362 irreducible k-points): 8 s on 4 vCPUs (AMD EPYC).", "Together these used 25 vCPU-minutes."]}}